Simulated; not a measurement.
{"formula": "RbCuZrS3", "space_group": "Cmcm", "property": "relaxed structure and ground state", "method": {"name": "revPBE", "program": "dft", "in_general": "The crystal is relaxed with density functional theory in a plane-wave PAW code, using revPBE, a GGA functional, with spin. DFT starts from a learned potential's guess (PET-MAD or PET-OMat) where that lies near the starting structure, and from the starting structure too where the guess goes far. A few collinear magnetic orders are tried wherever a moment survives, and the relaxation keeps the starting symmetry unless such an order lowers it. All this is at 0 K, for perfectly ordered crystals, without zero-point energy, spin–orbit coupling, a Hubbard U or long-range dispersion forces."}, "structure": {"cell": {"a": 3.816, "b": 15.293, "c": 9.925}, "sites": [["Rb", "4c", 0, 0.256, 0.25], ["Cu", "4c", 0, 0.5319, 0.25], ["Zr", "4a", 0, 0, 0], ["S", "4c", 0, 0.9414, 0.25], ["S", "8f", 0, 0.3881, 0.5529]], "relaxed_in": "revPBE", "starting_structure": "a calculated one from the Alexandria database", "before_relaxation": {"space_group": "Cmcm", "cell": {"a": 3.785, "b": 14.941, "c": 9.861}, "sites": [["Rb", "4c", 0, 0.2562, 0.25], ["Cu", "4c", 0, 0.5328, 0.25], ["Zr", "4a", 0, 0, 0], ["S", "4c", 0, 0.94, 0.25], ["S", "8f", 0, 0.385, 0.5535]]}}, "values": {"volume_Å3_per_atom": 24.13, "density_g_per_cm3": 3.86, "formation_energy_eV_per_atom": -1.23, "band_gap_eV": 0.67, "least_direct_gap_eV": 0.67, "magnetic_order": "none"}, "notes_on_the_results": {"notes": ["Relaxed RbCuZrS₃: space group Cmcm, 12 atoms in the primitive cell, 24.13 Å³ per atom, 3.86 g/cm³", "Neighbours: Rb has 8 S (2 at 3.42, 4 at 3.51 and 2 at 3.62 Å). Cu has 4 S (2 at 2.31 and 2 at 2.36 Å) and 4 Zr at 3.17 Å [CuS₄ tetrahedron, angles 108 to 116°]. Zr has 6 S (4 at 2.62 and 2 at 2.64 Å) and 4 Cu at 3.17 Å [ZrS₆ octahedron, angles 86 to 94°]. S1 has 2 Cu at 2.36 Å (108° apart), 2 Zr at 2.64 Å and 2 Rb at 3.42 Å. S2 has 1 Cu at 2.31 Å, 2 Zr at 2.62 Å and 3 Rb (2 at 3.51 and 1 at 3.62 Å). The shortest Rb–Rb distance is 3.82 Å, Cu–Cu 3.82 Å, Zr–Zr 3.82 Å and Rb–Cu 3.92 Å.", "Formation energy: −1.230 eV per atom, from bcc Rb (space group Im-3m), fcc Cu (space group Fm-3m), hcp Zr (space group P6_3/mmc) and orthorhombic S₈ (space group Fddd).", "Magnetism: no moments survive from a start with parallel spins.", "Band gap (revPBE): 0.67 eV, direct, at Γ."]}, "run_times": {"this_calculation": ["The learned potential PET-MAD, first guess at the structure, which DFT may not use (12 atoms): 14 s on 4 vCPUs (Intel Xeon).", "revPBE single point, 3 runs (12 atoms): from 8 s (48 k-points, spin-polarised) to 9 s (160 k-points) on 4 vCPUs (AMD EPYC), summing to 25 s.", "revPBE relaxation (12 atoms, 80 k-points, 6 steps): 14 s on 4 vCPUs (AMD EPYC).", "revPBE single point with band energies, 2 runs (12 atoms, 80 k-points): 6 s (bands at 4 k-points) and 12 s (bands at 99 k-points) on 4 vCPUs (AMD EPYC).", "Together these used 4.7 vCPU-minutes."]}}